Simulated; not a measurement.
{"formula": "Pd6Cu5Zn", "space_group": "Cmmm", "property": "electric field gradients and quadrupole couplings", "method": {"name": "r²SCAN", "program": "dft", "known_error": "In our tests on 74 crystals, 83 quadrupole couplings of various elements lay typically 10% from the measured ones, and within 25% four times in five, though small ones can be far off."}, "caution": "Some of these results are doubtful; see the notes after them.", "values": {"sites": null}, "structure": {"cell": {"a": 4.223, "b": 12.67, "c": 5.972}, "sites": [["Pd", "4k", 0, 0, 0.2508], ["Pd", "8n", 0, 0.3335, 0.2495], ["Cu", "2b", 0.5, 0, 0], ["Cu", "4i", 0, 0.1663, 0], ["Cu", "4j", 0, 0.1685, 0.5], ["Zn", "2c", 0.5, 0, 0.5]], "relaxed_in": "r²SCAN", "starting_structure": "a calculated one from the Open Quantum Materials Database"}, "ground_state": {"method": "r²SCAN", "program": "dft", "energy_above_hull_meV_per_atom": 0, "magnetic_order": "none"}, "notes_on_the_results": {"notes": ["The gradients are for atoms at rest. Vzz is the tensor's principal value of largest size, in 10²¹ V/m², and η its asymmetry. C_Q is the size of eQVzz/h, for ⁶³Cu, which has spin 3/2 and Q = −220 mb (Stone, IAEA, INDC(NDS)-0833, 2021). A site's number counts its element's sites in the structure's order. None is given as a value, since a gradient at Cu didn't settle.", "At Cu1, Vzz = +0.48 along c and η = 0.08, so ⁶³Cu has C_Q = 2.58 MHz and its NQR line at 1.29 MHz. A coarser mesh of k-points changes it by 15%.", "At Cu2, Vzz = −0.116 along c and η = 0.59, so ⁶³Cu has C_Q = 0.616 MHz and its NQR line at 0.325 MHz. A coarser mesh of k-points changes it by 33%.", "The gradient at Cu3 didn't settle, since its Vzz of about −0.20 changes by 0.05 on a coarser mesh of k-points.", "By Löwdin's projections, Cu1's d orbitals hold 9.79 electrons, and dxy + dx²−y² − (dxz + dyz)/2 − dz² is 0.00, with z along the axis of Vzz; Cu2's d orbitals hold 9.77 electrons, and dxy + dx²−y² − (dxz + dyz)/2 − dz² is 0.00, with z along the axis of Vzz. These counts move charge from anions to cations, so they compare only between sites with like neighbours, and to about 0.03 electron. A positive imbalance makes Vzz more positive, but uneven p orbitals, which aren't counted, often outweigh it.", "Vzz at other sites: Pd1 −1.04, Pd2 +1.02, Zn +0.09.", "At another element's site that isn't called unsure, a coarser mesh of k-points may change the gradient by up to a quarter, or by 0.04 × 10²¹ V/m² where it is small."]}, "run_times": {"this_property": ["r²SCAN single point with electric field gradients (12 atoms, 1,152 k-points): 19 s on 16 vCPUs (AMD EPYC).", "r²SCAN single point with electric field gradients (12 atoms, 540 k-points): 57 s on 4 vCPUs (AMD EPYC).", "r²SCAN single point (12 atoms, 540 k-points): 80 s on 4 vCPUs (AMD EPYC).", "Together these used 14 vCPU-minutes."]}}